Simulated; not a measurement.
{"formula": "C10H14Cl2N10O", "space_group": "P2/c", "property": "electric field gradients and quadrupole couplings", "method": {"name": "r²SCAN+rVV10", "program": "dft", "known_error": "In our tests on 74 crystals, 83 quadrupole couplings of various elements lay typically 10% from the measured ones, and within 25% four times in five, though small ones can be far off."}, "notes": ["The gradients are for atoms at rest. Vzz is the tensor's principal value of largest size. A coupling is the size of eQVzz/h, for the isotope's tabulated quadrupole moment Q (Stone, IAEA, INDC(NDS)-0833, 2021). A site's number counts its element's sites in the structure's order.", "Our tests had no ²H, and no ¹⁴N in a molecule. Where water or a CH₃, NH₃ or NH₄ group turns, a measured coupling is an average, and can be far smaller.", "The remaining notes are on the crystal's structure and ground state.", "In a crystal of molecules, the gap in r²SCAN+rVV10 was typically 35 to 45% narrower than by G₀W₀ in our tests."], "caution": "Some of these results are doubtful; see the notes after them.", "structure": {"cell": {"a": 8.583, "b": 4.793, "c": 18.949, "beta": 112.09}, "sites": [["C", "4g", 0.1177, 0.0993, 0.435], ["C", "4g", 0.2058, 0.1263, 0.5139], ["C", "4g", 0.3109, 0.2733, 0.942], ["C", "4g", 0.3081, 0.2347, 0.6312], ["C", "4g", 0.3408, 0.0533, 0.0485], ["H", "4g", 0.0579, 0.4054, 0.0818], ["H", "4g", 0.0745, 0.219, 0.1636], ["H", "4g", 0.0914, 0.3915, 0.752], ["H", "4g", 0.1152, 0.1456, 0.8449], ["H", "4g", 0.3316, 0.3363, 0.6854], ["H", "4g", 0.3436, 0.4288, 0.9082], ["H", "4g", 0.495, 0.0754, 0.3354], ["O", "2e", 0, 0.7368, 0.25], ["N", "4g", 0.0102, 0.2544, 0.1068], ["N", "4g", 0.1771, 0.1086, 0.9027], ["N", "4g", 0.1866, 0.3053, 0.5666], ["N", "4g", 0.398, 0.2543, 0.015], ["N", "4g", 0.4038, 0.02, 0.6233], ["Cl", "4g", 0.2803, 0.3079, 0.2752]], "relaxed_in": "r²SCAN+rVV10", "starting_structure": "a measured one from the Crystallography Open Database"}, "values": {"sites": {"C1": {"Vzz_1e21_V_per_m2": -2.58, "asymmetry": 0.9}, "C2": {"Vzz_1e21_V_per_m2": -1.06, "asymmetry": 0.52}, "C3": {"Vzz_1e21_V_per_m2": -3.45, "asymmetry": 0.56}, "C4": {"Vzz_1e21_V_per_m2": -2.84, "asymmetry": 0.38}, "C5": {"Vzz_1e21_V_per_m2": -2.01, "asymmetry": 0.51}, "H1": {"Vzz_1e21_V_per_m2": 2.69, "asymmetry": 0.21, "isotope": "2H", "quadrupole_coupling_size_MHz": 0.186, "highest_NQR_line_MHz": 0.149}, "H2": {"Vzz_1e21_V_per_m2": 3.11, "asymmetry": 0.17, "isotope": "2H", "quadrupole_coupling_size_MHz": 0.215, "highest_NQR_line_MHz": 0.17}, "H3": {"Vzz_1e21_V_per_m2": 3.35, "asymmetry": 0.09, "isotope": "2H", "quadrupole_coupling_size_MHz": 0.231, "highest_NQR_line_MHz": 0.179}, "H4": {"Vzz_1e21_V_per_m2": 2.48, "asymmetry": 0.23, "isotope": "2H", "quadrupole_coupling_size_MHz": 0.171, "highest_NQR_line_MHz": 0.138}, "H5": {"Vzz_1e21_V_per_m2": 2.67, "asymmetry": 0.1, "isotope": "2H", "quadrupole_coupling_size_MHz": 0.185, "highest_NQR_line_MHz": 0.143}, "H6": {"Vzz_1e21_V_per_m2": 2.62, "asymmetry": 0.06, "isotope": "2H", "quadrupole_coupling_size_MHz": 0.181, "highest_NQR_line_MHz": 0.139}, "H7": {"Vzz_1e21_V_per_m2": 2.76, "asymmetry": 0.15, "isotope": "2H", "quadrupole_coupling_size_MHz": 0.191, "highest_NQR_line_MHz": 0.15}, "O": {"Vzz_1e21_V_per_m2": -11.6, "asymmetry": 0.94, "isotope": "17O", "quadrupole_coupling_size_MHz": 7.17, "highest_NQR_line_MHz": 1.91}, "N1": {"Vzz_1e21_V_per_m2": -6.18, "asymmetry": 0.55, "isotope": "14N", "quadrupole_coupling_size_MHz": 3.05, "highest_NQR_line_MHz": 2.71}, "N2": {"Vzz_1e21_V_per_m2": -4.43, "asymmetry": 0.8, "isotope": "14N", "quadrupole_coupling_size_MHz": 2.19, "highest_NQR_line_MHz": 2.08}, "N3": {"Vzz_1e21_V_per_m2": -6.92, "asymmetry": 0.33, "isotope": "14N", "quadrupole_coupling_size_MHz": 3.42, "highest_NQR_line_MHz": 2.85}, "N4": {"Vzz_1e21_V_per_m2": -8.11, "asymmetry": 0.11, "isotope": "14N", "quadrupole_coupling_size_MHz": 4.01, "highest_NQR_line_MHz": 3.12}, "N5": {"Vzz_1e21_V_per_m2": -4.15, "asymmetry": 0.56, "isotope": "14N", "quadrupole_coupling_size_MHz": 2.05, "highest_NQR_line_MHz": 1.83}, "Cl": {"Vzz_1e21_V_per_m2": 3.83, "asymmetry": 0.56, "Vzz_axis": "towards a neighbouring H", "isotope": "35Cl", "quadrupole_coupling_size_MHz": 7.57, "highest_NQR_line_MHz": 3.98}}}, "ground_state": {"method": "r²SCAN+rVV10", "program": "dft", "energy_above_hull_meV_per_atom": 119, "magnetic_order": "none"}, "notes_on_the_results": {"notes": ["By Löwdin's projections, Cl's p orbital along the axis of Vzz holds 1.83 electrons, and the two across it 1.93 each on average. These counts move charge from anions to cations, so they compare only between sites with like neighbours, and to about 0.03 electron. In our tests an imbalance of under 0.2 electron followed the gradient poorly.", "Where the asymmetry is near 1, Vzz's sign and axis say little."]}, "run_times": {"this_property": ["r²SCAN+rVV10 single point with electric field gradients (74 atoms, 70 k-points): 48 s on 16 vCPUs (Intel Xeon).", "r²SCAN+rVV10 single point (74 atoms, 70 k-points): 71 s on 16 vCPUs (Intel Xeon).", "Together these used 32 vCPU-minutes."]}}